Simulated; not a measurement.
{"formula": "Rb2Fe4O7", "space_group": "P-31m", "property": "Bader charges", "method": {"name": "r²SCAN+U (U = 2.5 eV on Fe), with Bader's analysis of the density", "program": "our DFT code", "known_error": "In our tests on over 100 crystals, our DFT code's and VASP's mean charges of an element differed by 0.01 e in the median, and by about 0.3 e at most, in perchlorates, where our DFT code's match a calculation with all the electrons."}, "notes": ["Sites are numbered by element in the order of the structure's list, and are given only where an element's atoms differ by 0.05 e or more.", "A Bader charge is not an oxidation state: in a salt it's usually smaller, and in an alloy it also counts how the atoms share the space.", "Our own script averages the atoms' charges, and gives any maximum of the density on a bond between two like atoms of a non-metal or metalloid to those atoms.", "The remaining notes are on the crystal's structure and ground state.", "In our tests on oxides, the gap in r²SCAN with a U missed measured ones by 0.5 eV on average, and was about as often too wide as too narrow.", "r²SCAN+U can choose the wrong magnetic order, or give one to a crystal that really has none."], "values": {"mean_charges_e": {"Rb": 0.83, "Fe": 1.85, "O": -1.29}, "charges_of_unlike_sites_e": {"Fe1": 1.92, "Fe2": 1.77}, "mean_basin_volumes_Å3": {"Rb": 20.0, "Fe": 8.5, "O": 13.3}}, "structure": {"cell": {"a": 5.256, "c": 6.977}, "sites": [["Rb", "2c", "1/3", "2/3", 0], ["Fe", "2d", "1/3", "2/3", 0.5], ["Fe", "2e", 0, 0, 0.2704], ["O", "1a", 0, 0, 0], ["O", "6k", 0.347, 0, 0.3404]], "relaxed_in": "r²SCAN+U (U = 2.5 eV on Fe)", "starting_structure": "a calculated one from the Materials Project"}, "ground_state": {"method": "r²SCAN+U", "program": "our DFT code", "energy_above_hull_meV_per_atom": 21, "magnetic_order": "antiferromagnetic"}, "run_times": {"this_property": ["Our DFT code, r²SCAN+U single point with Bader charges (26 atoms, 147 k-points, spin-polarised): 48 s on 16 vCPUs (Intel Xeon)."]}}